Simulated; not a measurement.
{"formula": "V2FePt6", "space_group": "P-62m", "property": "relaxed structure and formation energy", "method": {"name": "r²SCAN", "program": "our DFT code", "known_error": "On magnetic metals in our tests, it missed measured formation enthalpies by 0.08 eV per atom and volumes by 2% on average. Its competing phases and elements may have used any of our builds. Put on one zero, their energies agreed within 0.13 meV per atom in nine of ten, but about one magnetic run in fifty ended in another state."}, "notes": ["A learned potential took the relaxation's first steps, and DFT finished it. No distortion of lower symmetry was looked for, except any that an order of spins or orbitals brings, so the crystal may be unstable against one.", "The values with spin–orbit coupling rest on a further run, with no atom moved and the spins started along c. All the others leave it out. In our tests on six compounds, our DFT code and VASP differed by 0.01 eV per atom on average in the coupling's effect on the formation energy.", "The hull is built from a list of measured and predicted phases of these elements, in the same method. Most of those were relaxed by a learned potential and then loosely by DFT, which in a few left the potential's cell as it was.", "In our tests the cohesive energies of 22 transition metals missed by 0.4 eV per atom on average, and a compound carries its elements' errors in proportion.", "The states at the Fermi level are averaged over about 0.1 eV.", "A label such as Pt1 counts that element's sites, in the structure's order.", "The formation energy is relative to bcc V, ferromagnetic bcc Fe and fcc Pt.", "Our list of phases has no other structure of this formula, so none was compared.", "r²SCAN puts the magnetic metals Cr, Fe and Co too low in energy beside many of their compounds, so one that has been made can seem unstable, most of all where that element is among its competing phases. In our tests, the formation energies of CoSb, Co₂P, Zr₂Co, HfCo₂, FeGe, FeSi and Cr₃Si lay about 0.1 to 0.2 eV per atom above measured ones, but those of Pt's alloys with Cr or Fe (CrPt₃, FePt, FePt₃ and Fe₃Pt) lay about as far below.", "r²SCAN can give a metal moments that are too large, or that the real one lacks, and can choose the wrong order."], "caution": "Some of these results are doubtful; see the notes after them.", "values": {"formation_energy_eV_per_atom": -0.435, "energy_above_hull_meV_per_atom": 90, "cohesive_energy_eV_per_atom": 5.78, "band_gap_eV": 0.0, "states_at_fermi_level_per_eV_per_atom": 0.63, "unenhanced_sommerfeld_coefficient_mJ_per_K2_per_mol_of_atoms": 1.49, "density_g_per_cm3": 16.83, "volume_Å3_per_atom": 14.56, "magnetic_order": "antiferromagnetic", "kind_of_order_is_decided_in_this_method": true, "net_moment_μB_per_formula_unit": 0.0, "formation_energy_with_spin_orbit_eV_per_atom": -0.414, "band_gap_with_spin_orbit_eV": 0.0, "states_at_fermi_level_with_spin_orbit_per_eV_per_atom": 0.66, "dimensions_of_bonding": 3, "is_polar": false, "nearest_neighbours_Å": {"Fe–Pt": 2.61, "V–Pt": 2.61}, "neighbours": {"V": "9 Pt (3 at 2.61 and 6 at 2.73 Å) and 2 V at 2.76 Å", "Fe": "9 Pt (6 at 2.61 and 3 at 2.71 Å) and 2 Fe at 2.76 Å", "Pt1": "2 Fe at 2.61 Å, 2 V at 2.61 Å and 8 Pt (2 at 2.76 and 6 at 2.85 Å) [anticuboctahedron]", "Pt2": "1 Fe at 2.71 Å, 4 V at 2.73 Å and 8 Pt (2 at 2.76 and 6 at 2.85 Å)"}, "lowest_mixture_of_other_formulas": [{"formula": "VPt2", "space_group": "Immm", "share_of_atoms": 0.5, "formation_energy_eV_per_atom": -0.615, "structure_is_from": "the Materials Project"}, {"formula": "VFe2Pt6", "space_group": "Fmmm", "share_of_atoms": 0.5, "formation_energy_eV_per_atom": -0.434, "structure_is_by_analogy": true}], "energy_above_that_mixture_meV_per_atom": 90}, "structure": {"cell": {"a": 7.405, "c": 2.76}, "sites": [["V", "2c", "1/3", "2/3", 0], ["Fe", "1b", 0, 0, 0.5], ["Pt", "3f", 0.2984, 0, 0], ["Pt", "3g", 0.6345, 0, 0.5]], "relaxed_in": "r²SCAN", "before_relaxation": {"source": "a calculated one from the Alexandria database", "space_group": "P-62m", "cell": {"a": 7.453, "c": 2.757}, "sites": [["V", "2c", "1/3", "2/3", 0], ["Fe", "1b", 0, 0, 0.5], ["Pt", "3f", 0.3012, 0, 0], ["Pt", "3g", 0.6359, 0, 0.5]]}}, "notes_on_the_results": {"notes": ["A non-collinear magnetic order, of which none was calculated, is likely to be lower.", "In its magnetic order, a distortion shifts atoms by up to 0.02 Å, which is averaged out in the structure that is given."]}, "run_times": {"relaxation_and_ground_state": ["The learned potential PET-OMat, first guess at the structure, which DFT may not use (9 atoms): 7 s on 4 vCPUs (Intel Xeon).", "Our DFT code, r²SCAN single point, 2 runs (9 atoms, spin-polarised): 41 s (81 k-points) and 82 s (378 k-points, light settings) on 4 vCPUs.", "Our DFT code, r²SCAN relaxation, 5 runs (spin-polarised): from 10 s (9 atoms, 350 k-points, 5 steps) to 2.0 min (36 atoms, 84 k-points, 6 steps) on 16 vCPUs, summing to 4.2 min.", "Our DFT code, r²SCAN single point, 8 runs: from 12 s (9 atoms, 378 k-points, light settings) to 98 s (9 atoms, 882 k-points, spin-polarised) on 4 vCPUs, summing to 6.4 min.", "Our DFT code, r²SCAN single point, 7 runs (spin-polarised): from 25 s (18 atoms, 252 k-points, light settings) to 2.6 min (36 atoms, 192 k-points) on 16 vCPUs (AMD EPYC), summing to 9.3 min.", "Our DFT code, r²SCAN single point with band energies (36 atoms, 192 k-points, bands at 146 k-points, spin-polarised): 4.8 min on 16 vCPUs (AMD EPYC).", "Our DFT code, r²SCAN single point with density of states (36 atoms, 45 k-points, 360-point k-mesh for the density of states, spin-polarised): 3.5 min on 16 vCPUs (AMD EPYC).", "Our DFT code, r²SCAN+SOC single point with density of states (36 atoms, 45 k-points, 360-point k-mesh for the density of states): 17 min on 16 vCPUs (Intel Xeon).", "Together these used 11 vCPU-hours."]}}